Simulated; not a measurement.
{"formula": "ScCoZn11", "space_group": "C2/m", "property": "Bader charges", "method": {"name": "r²SCAN, with Bader's analysis of the density", "program": "our DFT code", "known_error": "In our tests on over 100 crystals, our DFT code's and VASP's mean charges of an element differed by 0.01 e in the median, and by about 0.3 e at most, in perchlorates, where our DFT code's match a calculation with all the electrons."}, "notes": ["Sites are numbered by element in the order of the structure's list, and are given only where an element's atoms differ by 0.05 e or more.", "A Bader charge is not an oxidation state: in a salt it's usually smaller, and in an alloy it also counts how the atoms share the space.", "Our own script averages the atoms' charges, and gives any maximum of the density on a bond between two like atoms of a non-metal or metalloid to those atoms.", "Electrons between the atoms, as in an electride, count as an atom's unless the density has a maximum there.", "The remaining notes are on the crystal's structure and ground state.", "r²SCAN puts the magnetic metals Cr, Fe and Co too low in energy beside many of their compounds, so one that has been made can seem unstable, most of all where that element is among its competing phases.", "r²SCAN can give a metal moments that are too large, or that the real one lacks, and can choose the wrong order."], "structure": {"cell": {"a": 4.999, "b": 12.323, "c": 6.53, "beta": 111.98}, "sites": [["Sc", "2a", 0, 0, 0], ["Co", "2c", 0, 0, 0.5], ["Zn", "2d", 0, 0.5, 0.5], ["Zn", "4e", 0.25, 0.25, 0], ["Zn", "8j", 0.1157, 0.3945, 0.2163], ["Zn", "8j", 0.1605, 0.1706, 0.3557]], "relaxed_in": "r²SCAN", "starting_structure": "a calculated one from the Alexandria database"}, "values": {"mean_charges_e": {"Sc": 1.55, "Co": -0.35, "Zn": -0.11}, "charges_of_unlike_sites_e": {"Zn1": -0.08, "Zn2": -0.16, "Zn3": -0.15, "Zn4": -0.05}, "mean_basin_volumes_Å3": {"Sc": 12.3, "Co": 13.4, "Zn": 14.6}}, "ground_state": {"method": "r²SCAN", "program": "our DFT code", "energy_above_hull_meV_per_atom": 20, "magnetic_order": "antiferromagnetic"}, "run_times": {"this_property": ["Our DFT code, r²SCAN single point with Bader charges (26 atoms, 240 k-points, spin-polarised): 1.9 min on 16 vCPUs (AMD EPYC)."]}}